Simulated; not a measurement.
{"formula": "BaAmCl6", "space_group": "R-3", "property": "relaxed structure and formation energy", "method": {"name": "r²SCAN+rVV10", "program": "dft", "known_error": "On compounds of Pa to Cm in our tests, with or without rVV10, it missed over 50 measured formation enthalpies by 0.07 to 0.08 eV per atom and 147 volumes by 2.2% on average."}, "notes": ["DFT took every step of the relaxation. No distortion of lower symmetry was looked for, except any that an order of spins or orbitals brings, so the crystal may be unstable against one.", "The values with spin–orbit coupling rest on a further run, with no atom moved and the spins started along c. All the others leave it out. With Pa to Cm we haven't tested the coupling's effect on the formation energy against measurement, and it can differ much between functionals and between programs.", "The hull is built from a list of measured and predicted phases of these elements, in the same method. Most of those were relaxed by a learned potential and then loosely by DFT, which in a few left the potential's cell as it was.", "In our tests the cohesive energies of Th to Cm missed by up to 1 eV per atom.", "The density takes Am's mass number as 243.", "The formation energy is relative to bcc Ba, double hcp Am (antiferromagnetic in r²SCAN+rVV10, unlike the real metal) and Cl₂ molecules.", "Our list of phases has no other structure of this formula, so none was compared.", "Nearly all the compounds of Am from which the hull is built are copies of like elements' compounds, so a missing competing phase is likelier than usual.", "A partly filled 5f shell has several states in r²SCAN, and a calculation can end in one that is up to 0.1 eV per atom above the lowest, with another gap and another ranking of the magnetic orders. In our tests against measurement, r²SCAN bound trivalent americium too weakly, by about 0.8 eV for each Am atom, and tetravalent by 0.4. So it can make americium divalent where it really isn't.", "The moments on americium are the spins alone, without the orbital moment, which opposes the spin and is usually as large or larger. The real moments on americium, and their order, may be quite different, or they may vanish.", "Americium has no stable isotope, so this crystal is radioactive.", "Its two gaps alone don't show whether spin–orbit coupling has inverted the bands.", "With spin–orbit coupling a gap in r²SCAN+rVV10 is usually too narrow, unless the bands are inverted, so it needn't be nearer the real one than the gap without.", "r²SCAN+rVV10 can choose the wrong magnetic order, or give one to a crystal that really has none."], "caution": "Some of these results are doubtful; see the notes after them.", "structure": {"cell": {"a": 6.602, "c": 20.055}, "sites": [["Ba", "3a", 0, 0, 0], ["Am", "3b", 0, 0, 0.5], ["Cl", "18f", 0.0513, 0.3331, 0.4203]], "relaxed_in": "r²SCAN+rVV10", "before_relaxation": {"source": "a guess, made by putting other elements into another crystal's structure, with its cell estimated from like compounds, by learned potentials and a fit to DFT's volumes", "space_group": "R-3", "cell": {"a": 6.934, "c": 19.571}, "sites": [["Ba", "3a", 0, 0, 0], ["Am", "3b", 0, 0, 0.5], ["Cl", "18f", 0.0163, 0.3104, 0.4234]]}}, "values": {"formation_energy_eV_per_atom": -2.268, "energy_above_hull_meV_per_atom": 110, "cohesive_energy_eV_per_atom": 3.86, "band_gap_eV": 0.62, "gap_is_direct": false, "least_direct_gap_eV": 0.66, "density_g_per_cm3": 3.9, "volume_Å3_per_atom": 31.55, "magnetic_order": "ferromagnetic", "kind_of_order_is_decided_in_this_method": false, "net_moment_μB_per_formula_unit": 5.0, "formation_energy_with_spin_orbit_eV_per_atom": -2.299, "band_gap_with_spin_orbit_eV": 0.34, "dimensions_of_bonding": 3, "is_polar": false, "nearest_neighbours_Å": {"Am–Cl": 2.6, "Ba–Cl": 3.08}, "neighbours": {"Ba": "6 Cl at 3.08 Å [BaCl₆ octahedron]", "Am": "6 Cl at 2.60 Å [AmCl₆ octahedron, angles 86 to 94°]", "Cl": "1 Am at 2.60 Å and 1 Ba at 3.08 Å"}, "lowest_mixture_of_other_formulas": [{"formula": "BaAmCl5", "space_group": "C2/c", "share_of_atoms": 0.875, "formation_energy_eV_per_atom": -2.688, "structure_is_by_analogy": true}, {"formula": "Cl2", "space_group": "Cmce", "share_of_atoms": 0.125, "formation_energy_eV_per_atom": -0.207, "structure_is_from": "the Materials Project"}], "energy_above_that_mixture_meV_per_atom": 110}, "notes_on_the_results": {"notes": ["One compound that might be among its lowest competing phases, Ba₄Am₃Cl₁₆ (structure by analogy, space group R-3, with 46 atoms in its primitive cell), went uncalculated, so the energy above the hull may be too low.", "The lowest orders that were compared lie within 1 meV per magnetic atom of each other, so in this method the crystal would order only below about 10 K, if at all, unless other pairs of spins couple more strongly.", "Through its 6 Cl, Ba shares corners with 6 Am. Through its 6 Cl, Am shares corners with 6 Ba.", "The magnetic order is undecided, since the lowest states are too close to rank with confidence.", "The gap depends on the order: in r²SCAN+rVV10 and on the same k-points, another state, with opposed spins and no net moment, has a gap that is 0.06 eV wider.", "The band gap is indirect, from Γ to the zone-boundary point k = (0.5, 0, 0.5). Both edges of the gap belong to the majority spin. The least direct gap within one spin lies at a point near k = (0.39, 0.04, 0.1). r²SCAN puts the filled 5f levels of americium too high and the empty ones too low, so the real gap may be much wider than r²SCAN's, as it was by 1.5 to 2 eV in our tests of three dioxides. Here k is in the reciprocal axes of the conventional cell."]}, "run_times": {"relaxation_and_ground_state": ["r²SCAN+rVV10 single point, 2 runs (8 atoms, spin-polarised): 28 s (4×4×4 k-mesh, light settings) and 52 s (50 k-points) on 4 vCPUs (Intel Xeon).", "r²SCAN+rVV10 single point, 6 runs (spin-polarised): from 19 s (16 atoms, 32 k-points, light settings) to 2.1 min (16 atoms, 100 k-points) on 16 vCPUs (Intel Xeon), summing to 4.1 min.", "r²SCAN+rVV10 relaxation (8 atoms, 81 k-points, spin-polarised, 8 steps): 1.7 min on 16 vCPUs (Intel Xeon).", "r²SCAN+rVV10 single point with band energies, 2 runs (8 atoms, 200 k-points, spin-polarised): 17 s (bands at 90 k-points) and 35 s (bands at 56 k-points) on 16 vCPUs.", "r²SCAN+rVV10 single point with band energies (8 atoms, 4×4×4 k-mesh, bands at 15 k-points, spin-polarised): 64 s on 4 vCPUs (Intel Xeon).", "r²SCAN+rVV10+SOC single point with band energies, 2 runs (8 atoms, 4×4×4 k-mesh): 30 s (bands at 15 k-points) and 2.7 min (with a search for the band edges over many further k-points) on 16 vCPUs.", "Together these used 2.8 vCPU-hours."]}}